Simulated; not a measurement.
{"formula": "TiNiPb", "space_group": "F-43m", "property": "orbital make-up of the electronic states", "method": {"name": "r²SCAN, with Löwdin's projections of the states", "program": "our DFT code", "known_error": "In our tests on 61 crystals, our DFT code and VASP agreed within 0.05 eV on a centre and 1 point on a share nine times in ten, but another choice of orbitals often changes a share by 10 to 60% of itself, and typically moves a centre by 0.1 eV, or by 0.3 for an early metal's d and 0.7 for a metal's p."}, "notes": ["Our DFT code projects the states on free atoms' orbitals, made orthogonal by Löwdin's method, and our own script averages over energy, so counts and shares are approximate.", "A shell's centre is the mean energy of the middle 80% of its filled states, over all its element's atoms, and its marks are the means around their 10% and 90% points. Its count includes its share of the bonds, so a formally empty shell has one too.", "Energies are from the valence-band top, and states are counted down to −12 eV, or −17 for Ti 3d, Pb 6s and Pb 6p. A shell may have gaps between its marks, so its centre is a mean and needn't be a level. Weight in a distant band can pull a mark far out, and the centre too.", "The shares of the highest filled and the lowest empty state are means over any states that are degenerate with them. Those within 0.3 eV can differ, since a flatter band nearby can outweigh that state.", "The rest of the states lies in shells that aren't named, such as most elements' outer s, or in no orbital, as between the atoms. Most metals' empty p shells aren't projected on, so their neighbours' counts and shares take in part of that weight.", "These states are calculated without spin–orbit coupling, which would split Pb 6p.", "The remaining notes are on the crystal's structure and ground state.", "Without spin–orbit coupling, the gap in r²SCAN of a compound of Pb, Bi or Po can be far wider than the real one, as it is in PbTe and Bi₂Te₃."], "values": {"filled_shells": {"Ti 3d": {"electrons_per_atom": 2.9, "centre_eV": -1.59, "lower_mark_eV": -4.3, "upper_mark_eV": -0.4}, "Ni 3d": {"electrons_per_atom": 8.8, "centre_eV": -2.2, "lower_mark_eV": -3.1, "upper_mark_eV": -1.3}, "Pb 6s": {"electrons_per_atom": 1.5, "centre_eV": -9.26, "lower_mark_eV": -10.2, "upper_mark_eV": -6.0}, "Pb 6p": {"electrons_per_atom": 3.2, "centre_eV": -2.74, "lower_mark_eV": -4.7, "upper_mark_eV": -0.8}}, "shares_within_0.3_eV_of_the_valence_band_top_percent": {"Ti 3d": 80, "Pb 6p": 10, "Ni 3d": 4, "the rest": 6}, "shares_within_0.3_eV_of_the_conduction_band_bottom_percent": {"Ti 3d": 58, "Ni 3d": 28, "Pb 6p": 12, "the rest": 2}, "shares_of_the_highest_filled_state_percent": {"Ti 3d": 89, "Pb 6p": 3, "Ni 3d": 2, "the rest": 6}, "shares_of_the_lowest_empty_state_percent": {"Ti 3d": 53, "Ni 3d": 33, "Pb 6p": 12, "the rest": 2}}, "structure": {"cell": {"a": 6.001}, "sites": [["Ti", "4a", 0, 0, 0], ["Ni", "4c", 0.25, 0.25, 0.25], ["Pb", "4b", 0.5, 0.5, 0.5]], "relaxed_in": "r²SCAN", "starting_structure": "a calculated one from the Alexandria database"}, "ground_state": {"method": "r²SCAN", "program": "our DFT code", "energy_above_hull_meV_per_atom": 0, "magnetic_order": "none"}, "run_times": {"this_property": ["Our DFT code, r²SCAN single point with density of states (3 atoms, 9×9×9 k-mesh, 16×16×16 k-mesh for the density of states): 18 s on 4 vCPUs (Intel Xeon)."]}}